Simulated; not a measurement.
{"formula": "Mg2InWO6", "space_group": "P1", "property": "lattice thermal conductivity", "of": {"temperature_K": 300}, "method": {"name": "the phonons' Boltzmann equation with three-phonon, four-phonon and isotope scattering but none by spins, and wave-like tunnelling between branches, on forces from r²SCAN+U", "program": "The DFT code, phono3py 4.13 and FourPhonon 1.3, with our own scripts for the force constants", "known_error": "Our test against measurement left out runs that failed such a check."}, "notes": ["The crystal is taken as perfectly ordered, and any mixing of its elements on one kind of site, as in a solid solution, would usually lower the conductivity, and greatly if their masses differ widely.", "The forces are those of the ferromagnetic state that was calculated, at 0 K. Heat that the spins carry is left out, and so is their scattering of phonons. That scattering would lower the lattice's part, above all where the spins are disordered. In our test at 300 K, MnF₂, MnO and MnTe, and NiO and Fe₂O₃ with a U, came out at 0.7 to 1.4 times their measured conductivities, but Cr₂O₃ at 3.4 times.", "Wavevectors q are in the reciprocal axes of the conventional cell.", "The values leave out spin–orbit coupling.", "The remaining notes are on the crystal's structure and ground state.", "The gap in r²SCAN+U may be too narrow, but a U on Mo or W can also open a gap in a crystal that is really a metal.", "The magnetic orders were compared without spin–orbit coupling, which is strong on W, and can change which is lowest.", "r²SCAN+U can choose the wrong magnetic order, or give one to a crystal that really has none.", "A U can give moments to a compound with one d electron that really has none, as it does the metal SrVO₃, and VO₂, whose ions really pair."], "caution": "Some of these results are doubtful; see the notes after them.", "values": {"conductivity_W_per_m_K": null}, "structure": {"cell": {"a": 5.197, "b": 5.23, "c": 5.577, "alpha": 62.21, "beta": 62.53, "gamma": 60.97}, "sites": [["Mg", "1a", 0, 0, 0], ["Mg", "1a", 0.5013, 0.4847, 0.5068], ["In", "1a", 0.2922, 0.2778, 0.1439], ["W", "1a", 0.7945, 0.7934, 0.6183], ["O", "1a", 0.0532, 0.706, 0.8118], ["O", "1a", 0.1832, 0.5998, 0.3284], ["O", "1a", 0.4066, 0.0739, 0.8097], ["O", "1a", 0.6056, 0.8716, 0.3378], ["O", "1a", 0.6928, 0.4071, 0.8166], ["O", "1a", 0.8797, 0.1851, 0.3257]], "relaxed_in": "r²SCAN+U (U = 3 eV on W)", "starting_structure": "a calculated one from the Alexandria database"}, "ground_state": {"method": "r²SCAN+U", "program": "dft", "energy_above_hull_meV_per_atom": 60, "magnetic_order": "ferromagnetic"}, "notes_on_the_results": {"notes": ["The conductivity isn't settled, since the fitted force constants miss the cubic forces by 25.2%, where the limit is 25%. That is a failure of the fit, which in a magnet or a metal can come of the electrons changing their state as the atoms move.", "The solution itself came to 8.18 W/(m K), as a mean over directions. That and the figures below may be far off, and count as no values. The force constants were fitted to the forces in 296 randomly displaced supercells, with Born charges found by perturbation theory with PBEsol+U, on the crystal as relaxed in that, with a U of 6.2 eV on W.", "By direction, the solution came to 8.54 W/(m K) along a, 8.13 along b and 7.72 along c, and its principal values are 7.70, 7.76 and 9.08. The lowest lies 24° from c.", "The heat capacity is 2.82 MJ/(m³ K). In displacements as large as classical thermal motion's, the cubic forces are 17% of the harmonic ones. The strongest bonds set that figure, which says little of a loosely held atom. Over all the modes, most of which carry little heat, the phonons' widths are on average 1.7% of their frequencies. Four-phonon collisions make 4% of the scattering of those that carry the heat.", "Half of the heat is carried by phonons below 62 cm⁻¹, and nine tenths below 127, in a spectrum that reaches 796. Half is carried by free paths of over 63 nm, in modes that hold 0.59% of the heat capacity. Half is carried by phonons that are faster than 3.4 km/s, and half by those that live longer than 17 ps. These medians follow whichever modes still carry the heat, so more scattering can raise them.", "By frequency, 19% of the heat is carried below 40 cm⁻¹, and from there, in steps of 20 cm⁻¹, the shares are 29, 16, 18, 7, 3, 2 and 2%, with 5% above 180. By branch, counted from the lowest at each wavevector, the first 6 carry 29, 31, 31, 2, 2 and 2%, and the other 24 together 5%.", "These are the 8 modes with the largest shares of the heat on this mesh of 891 wavevectors, each with its number of equivalent wavevectors, its frequency, speed and lifetime, and their joint share: branch 3 at q = (0, 0, 1/9), ×2, 50 cm⁻¹, 5.8 km/s, 56 ps, 3.6%; branch 3 at q = (1/11, 0, 0), ×2, 49 cm⁻¹, 6.3 km/s, 48 ps, 3.3%; branch 3 at q = (1/11, 1/9, 1/9), ×2, 55 cm⁻¹, 6.4 km/s, 35 ps, 2.8%; branch 3 at q = (0, 1/9, 0), ×2, 54 cm⁻¹, 6.0 km/s, 34 ps, 2.5%; branch 2 at q = (1/11, 0, 0), ×2, 27 cm⁻¹, 3.9 km/s, 69 ps, 1.8%; branch 3 at q = (1/11, 1/9, 0), ×2, 59 cm⁻¹, 6.3 km/s, 24 ps, 1.8%; branch 1 at q = (1/11, 1/9, 0), ×2, 25 cm⁻¹, 3.8 km/s, 64 ps, 1.7%; branch 1 at q = (1/11, 0, 1/9), ×2, 27 cm⁻¹, 3.7 km/s, 64 ps, 1.6%. The modes nearest Γ also stand for the longer waves that the mesh misses, so their shares, and those of the lowest frequencies, depend on the mesh.", "It would be 4% higher without four-phonon scattering, the same with one isotope of each element, and the same by relaxation times, which treat every collision as resisting the flow. Tunnelling between modes gives 4% of it, or 0.29 W/(m K), which is left out of the shares of the heat above. Our own correction for the longest sound waves, which phono3py's mesh samples poorly, gives 16% of the conductivity. In grains of 100 nm, whose walls scatter every phonon, it is 4.81 W/(m K), or 59% as much. That includes 0.29 W/(m K) of tunnelling, which was calculated again with the walls' scattering added to the modes' widths. Of the heat in those grains, tunnelling aside, half is carried below 82 cm⁻¹ and nine tenths below 166, and the lowest three branches carry 84%. With tunnelling, the conductivity within such a grain is 4.88 W/(m K) along a, 4.83 along b and 4.63 along c. Tunnelling isn't calculated again for the mean values without four-phonon scattering and with one isotope of each element, but is held at 0.29 W/(m K).", "By the fitted force constants, the lowest optical mode at Γ is 158 cm⁻¹, with 60% of its kinetic energy on In, 20% on W and 10% on O; and the lowest mode of the waves that double the cell, at q = (1/2, 1/2, 0), is 98 cm⁻¹, with 55% of its kinetic energy on W, 27% on In and 12% on O. A mode can be low because its atoms are heavy, so these shares needn't show which atom is held most loosely.", "A separate calculation of its harmonic spectrum, by frozen waves, found no imaginary mode at its own wavevectors.", "The remaining notes are on the crystal's structure and ground state.", "The lowest calculated mixture of competing phases rests on the fitted energy of W, with which that metal's compounds are usually off by 0.1 eV for each of its atoms, and seldom by over 0.3. Alloys and other metal-rich compounds of W are left out in r²SCAN+U, and one of them might lower the mixture."]}, "run_times": {"this_property": ["Drawing of randomly displaced supercells: 3 s on 4 vCPUs (AMD EPYC).", "r²SCAN+U single point, 300 runs (spin-polarised): from 8 s (30 atoms, 18 k-points) to 52 s (50 atoms, 18 k-points) on 16 vCPUs, summing to 1.9 h.", "PBEsol+U single point, 4 runs (10 atoms, spin-polarised): from 13 s to 17 s (both of those: 48 k-points, light settings) on 4 vCPUs, summing to 61 s.", "PBEsol+U search for the lowest filling of the orbitals, 2 runs (10 atoms, 3×3×3 k-mesh, spin-polarised, light settings): 11 to 38 s each on 4 vCPUs (Intel Xeon).", "PBEsol+U relaxation, 2 runs (10 atoms, spin-polarised): 20 s (100 k-points, 8 steps) and 20 s (7×7×7 k-mesh, 2 steps) on 16 vCPUs (AMD EPYC).", "PBEsol+U single point with band energies, 2 runs (10 atoms, 7×7×7 k-mesh, spin-polarised): 15 s (bands at 22 k-points) and 23 s (bands at 263 k-points) on 16 vCPUs (AMD EPYC).", "PBEsol+U DFPT permittivity and Born charges with their ground state (10 atoms, 5×5×5 k-mesh, further k-points of its own for the field's response, spin-polarised): 65 s on 16 vCPUs (Intel Xeon).", "phono3py and FourPhonon, phonon Boltzmann transport with three-phonon scattering and randomly sampled four-phonon processes, after a fit of force constants to given forces (10 atoms, 891 three-phonon q-points): 18 min on 16 vCPUs (AMD EPYC).", "Together these used 35 vCPU-hours."]}}